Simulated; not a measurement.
{"formula": "SrB2S4", "space_group": "R-3", "property": "Seebeck coefficient against doping and temperature", "of": {"carriers": "holes"}, "method": {"name": "Boltzmann equation at a constant relaxation time, on HSE06's bands with spin–orbit coupling, as our own script fitted them to its levels and r²SCAN's", "program": "The DFT code and BoltzTraP2 26.3.1", "known_error": "In our only tests with gaps over 1 eV in r²SCAN, on three oxides and TiCoSb, whose gaps reach 2.2 eV, it fell short of all 14 measured coefficients, typically by a third."}, "notes": ["BoltzTraP2 interpolated the bands from 168 k-points that symmetry leaves distinct, and misses further points near the edges by about 3 meV.", "Each mass is that of one parabolic band with as many holes and the same conductivity or Seebeck coefficient.", "The values without an axis are for grains of all orientations side by side.", "While one sign of carrier conducts, the coefficient depends on how the relaxation time changes with energy, and not on its length. The second set of values has scattering in proportion to the density of states, which in doped crystals missed measurements by more, nearly always falling short, and sometimes had the wrong sign.", "Doping only moves the Fermi level in the static crystal's bands, which is crude at 10²¹ per cm³. Phonon drag and polarons are left out, and whether the crystal can be so doped or so heated isn't calculated.", "The remaining notes are on the crystal's structure and ground state.", "A real form can lie above another if it is made at high pressure or temperature. DFT can also misrank two forms, as r²SCAN puts rutile above anatase, and hcp Co above bcc.", "The gap in r²SCAN is typically 20 to 30% too narrow, by our tests."], "caution": "Some of these results are doubtful; see the notes after them.", "values": {"net_doping_per_cm3": [1e+18, 1e+19, 1e+20, 1e+21], "seebeck_coefficient_microvolt_per_K": {"300 K": [690, 492, 295, 116], "600 K": [766, 568, 370, 176], "900 K": [804, 606, 407, 211]}, "seebeck_coefficient_with_scattering_by_density_of_states_microvolt_per_K": {"300 K": [637, 439, 242, 65], "600 K": [723, 525, 327, 139], "900 K": [772, 574, 376, 182]}, "seebeck_coefficient_by_axis_microvolt_per_K": {"a": {"300 K": [697, 499, 303, 129], "600 K": [782, 583, 386, 194], "900 K": [821, 623, 425, 228]}, "c": {"300 K": [686, 488, 290, 106], "600 K": [754, 556, 358, 162], "900 K": [788, 590, 392, 194]}}, "conductivity_over_relaxation_time_1e18_per_ohm_m_s": {"300 K": [0.012, 0.12, 1.2, 9.3], "600 K": [0.0078, 0.078, 0.77, 6.7], "900 K": [0.0057, 0.057, 0.57, 5.2]}, "conductivity_over_relaxation_time_by_axis_1e18_per_ohm_m_s": {"a": {"300 K": [0.0072, 0.071, 0.7, 5.7], "600 K": [0.0051, 0.051, 0.5, 4.5], "900 K": [0.004, 0.04, 0.4, 3.8]}, "c": {"300 K": [0.022, 0.22, 2.1, 16], "600 K": [0.013, 0.13, 1.3, 11], "900 K": [0.0091, 0.091, 0.9, 8.0]}}, "fermi_level_below_the_valence_band_top_eV": {"300 K": [-0.15, -0.09, -0.03, 0.05], "600 K": [-0.36, -0.24, -0.12, 0.01], "900 K": [-0.59, -0.41, -0.23, -0.04]}, "conductivity_mass_in_electron_masses": {"300 K": [2.3, 2.3, 2.4, 3.0], "600 K": [3.6, 3.6, 3.7, 4.2], "900 K": [4.9, 4.9, 5.0, 5.5]}, "seebeck_mass_in_electron_masses": {"300 K": [4.6, 4.6, 4.6, 4.3], "600 K": [4.1, 4.1, 4.1, 3.9], "900 K": [3.7, 3.7, 3.7, 3.5]}, "highest_power_factor_over_relaxation_time_1e10_W_per_m_K2_s": {"300 K": 14, "600 K": 21, "900 K": 23}, "doping_at_that_power_factor_per_cm3": {"300 K": 4e+20, "600 K": 9e+20, "900 K": 1e+21}, "seebeck_coefficient_at_that_power_factor_microvolt_per_K": {"300 K": 174, "600 K": 186, "900 K": 211}, "gap_of_these_bands_eV": 3.93}, "structure": {"cell": {"a": 8.687, "c": 21.778}, "sites": [["Sr", "3a", 0, 0, 0], ["Sr", "6c", 0, 0, 0.1937], ["B", "18f", 0.0333, 0.2159, 0.5816], ["S", "18f", 0.0353, 0.2305, 0.4146], ["S", "18f", 0.0437, 0.28, 0.9072]], "relaxed_in": "r²SCAN", "starting_structure": "a measured one from the Crystallography Open Database"}, "ground_state": {"method": "r²SCAN", "program": "dft", "energy_above_hull_meV_per_atom": 13, "magnetic_order": "none"}, "notes_on_the_results": {"notes": ["The bands are r²SCAN's, corrected by a fit to HSE06's own levels at 34 k-points. Near the edges the fit misses a point that is left out of it by about 6 meV, on average.", "The bands have a gap of 3.93 eV, against a gap of 3.31 eV in r²SCAN with spin–orbit coupling.", "Within 0.3 eV of their top, the valence bands have maxima at the zone-boundary point k = (0, 0.5, 1) (3 valleys), at a point near k = (0.62, −0.45, 0.72) (6 valleys, 0.09 eV lower), at a point near k = (0.07, 0.5, 0.62) (6 valleys, 0.20 eV lower) and at Γ (one valley, 0.27 eV lower). Here k is in the reciprocal axes of the conventional cell. Valleys with a barrier of under 15 meV between them count as one.", "The highest power factor is sought among the dopings of 10¹⁷ to 10²¹ per cm³ that give the coefficient the carriers' own sign, and leave the Fermi level within 0.5 eV of the gap. At 900 K it is still rising at one of those limits.", "The remaining notes are on the crystal's structure and ground state.", "The crystal lies 13 meV per atom above another structure of this formula, a measured one (COD 4027828) in space group P2_1/c."]}, "run_times": {"this_property": ["r²SCAN+SOC single point with band energies, 7 runs (21 atoms, 3×3×3 k-mesh): from 11 s (bands at 4 k-points) to 95 s (bands at 66 k-points) on 16 vCPUs (Intel Xeon), summing to 5.1 min.", "Gaussian-process model of a hybrid's correction to the bands, 3 runs: 1 to 3 s each on 4 vCPUs (AMD EPYC), summing to 6 s.", "HSE06+SOC single point with band energies, 2 runs (21 atoms, 2×2×2 k-mesh, light settings): 6.7 min (bands at 12 k-points) and 8.0 min (bands at 18 k-points) on 16 vCPUs (Intel Xeon).", "BoltzTraP2, band interpolation and Boltzmann transport (21 atoms, 16 bands, 168 irreducible k-points): 4 s on 4 vCPUs (AMD EPYC).", "BoltzTraP2, band interpolation and search for valleys (21 atoms, 16 bands, 168 irreducible k-points): 2 s on 4 vCPUs (AMD EPYC).", "Together these used 5.3 vCPU-hours."]}}